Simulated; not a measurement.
{"formula": "CeNiC2", "space_group": "Amm2", "property": "surface energy and work function", "of": {"face": "(0 1 1)", "terminations": ["Ni, with C at 0.57 Å beneath it as cut", "Ce, with C at 0.52 Å beneath it as cut"]}, "method": {"name": "r²SCAN on a slab", "program": "dft"}, "notes": ["The cut breaks 27.4 Ce–Ni (3.04 to 3.07 Å), 13.7 Ce–C (2.78 Å) and 6.9 Ni–C (1.94 Å) bonds per nm², for the two new faces together.", "The slab's two sides differ, so its energy and stress are their means, and any pair of numbers is in the order of the terminations.", "The slab is bare and stoichiometric. A learned potential (PET-OMat) chose its cut and starting positions, from which r²SCAN relaxed it, with its middle held.", "The remaining notes are on the crystal's structure and ground state.", "r²SCAN leaves the 4f electron of trivalent Ce at the Fermi level, which can make an insulator a metal. A partly filled 4f shell has several states in r²SCAN, and a calculation can end in one that is up to 0.1 eV per atom above the lowest.", "r²SCAN can give a metal moments that are too large, or that the real one lacks, and can choose the wrong order."], "caution": "Some of these results are doubtful; see the notes after them.", "values": {"mean_surface_energy_J_per_m2": null, "work_function_eV": null}, "structure": {"cell": {"a": 3.87, "b": 4.506, "c": 6.047}, "sites": [["Ce", "2a", 0, 0, 0], ["Ni", "2b", 0.5, 0, 0.3943], ["C", "4e", 0.5, 0.1524, 0.7036]], "relaxed_in": "r²SCAN", "starting_structure": "a calculated one from the Materials Project", "slab": {"atoms": 24, "thickness_A": 10.8, "surface_cell": {"a": 5.4, "b": 5.4, "gamma": 91.5}}}, "ground_state": {"method": "r²SCAN", "program": "dft", "energy_above_hull_meV_per_atom": 0, "magnetic_order": "antiferromagnetic", "kind_of_order_is_decided_in_this_method": false}, "notes_on_the_results": {"notes": ["Those differ slightly, which adds to the error of any difference between the runs, and can by itself fail a check.", "The slab, or the cell that it's set against, may not have kept the crystal's state of spins and orbitals. So its figures are unreliable, and none is given as a value.", "The remaining notes are on the crystal's structure and ground state.", "Learned potentials relaxed some other structures of this formula and put them higher, and DFT didn't calculate them, so one may still be lower.", "The magnetic order is undecided, since the states that were compared may fill their orbitals differently."], "on_the_method": {"known_error": "None applies, since it gives no value."}}, "run_times": {"this_property": ["The learned potential PET-OMat, first guess at the structure, which DFT may not use (8 atoms): 17 s on 4 vCPUs (Intel Xeon).", "The learned potential PET-OMat, screening and relaxations of candidate slabs, 3 runs (at most 96 atoms): from 64 s (1 face) to 4.0 min (12 faces) on 16 vCPUs, summing to 6.5 min.", "r²SCAN relaxation in a fixed cell, 2 runs (spin-polarised, cell with vacuum, 7 steps): 2.7 min (32 atoms, 35 k-points) and 20 min (48 atoms, 24 k-points) on 16 vCPUs.", "r²SCAN single point, 3 runs (spin-polarised): from 6 s (8 atoms, 1,836 k-points) to 23 s (32 atoms, 80 k-points, cell with vacuum) on one H100 GPU, summing to 35 s.", "r²SCAN single point, 5 runs (spin-polarised): from 26 s (8 atoms, 1,800 k-points) to 11 min (48 atoms, 54 k-points, cell with vacuum) on 16 vCPUs, summing to 20 min.", "r²SCAN relaxation in a fixed cell, with its SCF unconverged, 4 runs (spin-polarised, cell with vacuum): from 3.8 min (24 atoms, 49 k-points) to 21 min (48 atoms, 25 k-points) on 16 vCPUs, summing to 46 min.", "r²SCAN relaxation in a fixed cell, 4 runs (spin-polarised, cell with vacuum): from 22 min (24 atoms, 49 k-points, 7 steps) to 2.9 h (48 atoms, 24 k-points, 7 steps) on 32 vCPUs (Intel Xeon), summing to 6.2 h.", "r²SCAN single point, 2 runs (24 atoms, spin-polarised, cell with vacuum): 34 min (108 k-points) and 94 min (100 k-points) on 16 vCPUs.", "r²SCAN single point, 2 runs (48 atoms, spin-polarised, cell with vacuum): 73 min (56 k-points) and 2.3 h (60 k-points) on 32 vCPUs.", "r²SCAN single point, with its SCF unconverged, 2 runs (48 atoms, spin-polarised, cell with vacuum): 1.8 h (56 k-points) and 2.1 h (60 k-points) on 16 vCPUs (Intel Xeon).", "Together these used 433 vCPU-hours and 35 s of an H100.", "These runs were for 6 cuts of its faces together."]}}